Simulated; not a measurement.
{"material": "amorphous Fe₇₂Co₁₅B₁₃", "nominal_atomic_percent": {"B": 13.0, "Co": 15.0, "Fe": 72.0}, "how_its_cells_were_made": "The learned potential PET-OMat-S 1.0 cooled 4 melts of about 100 atoms (starting temperature 2600 to 3000 K) at 72 to 83 K/ps, with its pressure corrected to DFT's, to 45% of their starting temperature, and then to 300 K in a few ps. VASP, in r²SCAN at one k-point, with collinear spin from a ferromagnetic start, then relaxed each glass's atoms and volume at 0 K. So fast a quench leaves more disorder than a real glass has, and the composition may really crystallise or unmix.", "cell": "Number 3 of 4. One cell's values scatter about the glass's.", "atoms_in_the_cell": {"B": 13, "Co": 15, "Fe": 72}, "structure": {"method": "A learned potential's quench, relaxed in r²SCAN by VASP.", "cubic_cell_side_angstrom": 10.304, "positions_angstrom": {"B": [[2.63, 7.85, 2.36], [2.34, 7.43, 5.68], [6.66, 0.69, 7.41], [3.83, 3.57, 6.19], [4.18, 2.99, 0.43], [2.88, 0.22, 7.97], [8.33, 10.15, 0.98], [6.21, 6.58, 7.32], [0.39, 0.51, 3.55], [7.37, 9.48, 3.75], [10.27, 9.51, 6.51], [0.11, 7.58, 9.96], [1.48, 5.88, 6.23]], "Co": [[10.09, 3.28, 1.3], [4.03, 2.32, 4.45], [2.66, 6.82, 7.65], [8.45, 2.48, 6.2], [4.74, 7.34, 1.54], [6.66, 5.1, 8.8], [9.65, 1.1, 1.94], [7.06, 2.41, 8.5], [1.11, 1.48, 0.41], [2.68, 5.2, 9.47], [0.3, 7.49, 6.29], [8.45, 8.15, 0.53], [0.4, 2.76, 7.05], [6.95, 7.63, 8.89], [6.52, 9.34, 1.76]], "Fe": [[10.03, 4.86, 5.78], [8.08, 4.89, 4.3], [5.26, 8.93, 10.1], [8.35, 6.47, 6.92], [1.62, 6.51, 4.0], [4.66, 5.23, 7.25], [0.02, 9.66, 0.12], [8.78, 6.25, 9.49], [2.47, 7.75, 0.14], [6.95, 4.38, 6.58], [7.93, 3.44, 2.26], [3.27, 5.5, 5.44], [4.73, 6.66, 9.18], [0.49, 7.49, 1.89], [8.77, 5.85, 1.87], [7.43, 1.0, 2.72], [3.87, 8.76, 8.21], [4.32, 6.49, 3.59], [1.52, 9.82, 2.07], [8.95, 4.19, 7.94], [2.58, 0.53, 4.16], [0.69, 8.91, 4.4], [2.46, 5.93, 1.78], [5.26, 1.12, 0.45], [8.92, 0.42, 4.61], [2.26, 4.24, 7.39], [8.34, 8.58, 5.48], [7.56, 1.72, 0.52], [6.41, 8.87, 7.07], [8.7, 0.41, 7.23], [3.26, 1.55, 1.75], [0.41, 4.75, 3.03], [8.46, 4.08, 10.25], [5.54, 2.29, 6.46], [2.86, 1.79, 6.64], [2.17, 3.65, 0.98], [9.19, 8.5, 8.27], [5.17, 0.53, 3.43], [9.47, 6.82, 4.13], [4.5, 7.52, 6.22], [1.77, 3.52, 5.05], [7.2, 7.38, 2.98], [0.48, 6.15, 8.27], [9.14, 9.14, 2.7], [1.38, 2.28, 2.95], [1.3, 8.66, 8.47], [6.17, 3.66, 0.28], [4.88, 0.69, 8.43], [6.91, 2.68, 4.38], [6.17, 5.13, 2.7], [6.46, 6.51, 5.22], [0.65, 3.65, 9.23], [3.21, 4.18, 3.16], [6.69, 6.38, 0.61], [2.84, 10.16, 10.05], [3.25, 8.62, 4.16], [4.75, 3.28, 8.58], [5.61, 8.64, 4.31], [0.49, 5.57, 0.43], [2.76, 2.15, 9.19], [4.42, 10.22, 6.03], [3.94, 9.51, 1.88], [6.72, 0.43, 5.37], [2.16, 9.4, 6.34], [5.24, 4.36, 4.79], [9.38, 1.79, 9.32], [0.83, 0.65, 8.09], [0.66, 1.04, 5.57], [7.34, 10.12, 9.33], [9.58, 2.7, 4.09], [4.41, 5.04, 0.88], [5.33, 2.83, 2.39]]}}, "density": {"method": "The volume that VASP's r²SCAN gave after the learned potential's quench.", "known_error": "Against 31 measured amorphous metals it was 3% high on average, and its root-mean-square error in a change was 9%.", "g_per_cm3": 7.66}}